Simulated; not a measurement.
{"material": "amorphous Zr₀.₈Si₀.₂O₂ on monolayer WS₂", "family": "amorphous insulators on monolayer channels", "design": {"channel": "WS2", "host": "Zr", "guest": "Si", "share": 0.2, "nitrogen": 0}, "what": "one periodic stack of amorphous Zr₀.₈Si₀.₂O₂ and monolayer WS₂, with two interfaces", "formula": "W12Zr32H8O84S24Si8", "method": "A stack is periodic, with one perfect trigonal prismatic sheet of 12 formula units between the two faces of a film of the insulator. The film was melted and quenched alone by the learned potential PET-MAD, with every mass set to 25 u, and four hydrogens on each face, which extra anions balance (two H₂O in an oxide). Restraints kept it within 21 Å, the anions apart, and each hydrogen on an anion near its face. That potential, with D3's dispersion, laid the sheet on the film and set the stack's height. Then r²SCAN+rVV10 relaxed its atoms for up to about eight steps at Γ, and r²SCAN at one other k-point lined up the sheet and the film's middle by the potentials at their atoms. The insulator's edges are medians over 6 cells of the glass alone, which PET-MAD quenched and r²SCAN relaxed. They are from PBE0 with 1/ε∞ of exact exchange, in one snapshot of PET-MAD's zero-point and 300 K vibrations. The sheet is cut from the 2H crystal, as r²SCAN+rVV10 relaxes that. Its edges are the free sheet's in HSE06, each moved as spin–orbit coupling moves r²SCAN's. The code is our DFT code, but for the crystal, the spin–orbit shifts and the glass's ε∞, which are VASP's.", "check_against_measurements": {"summary": "This method failed its check, against 20 barriers for holes by photoemission on MoS₂ and WS₂ of one or more layers. A change of insulator was 1.31 eV off (root mean square), where 0.5 was allowed and predicting no change gives 1.28. The values were 1.0 eV off, and the worst, one each of TiO₂ and ZnO, 2.5 eV. Three changes of channel on silica were 0.95 eV off, against 0.57. Six conduction edges by internal photoemission were from 0.4 eV too low to 1.4 eV too high. These figures are from before hydrogen was tethered to the anions in the melt. The channel's gap, which the barrier for electrons subtracts, is unchecked, as are the density, the permittivity and the bonds.", "properties": {}}, "caveats": ["The barriers rest on the dipoles of the film's faces, which the potential and the assumed amount of hydrogen set, and the standard errors leave that out. The potential feels no long-range field, and nothing keeps a film unpolarised. So a stack's barriers are for the film's middle, between faces whose own can differ by 2 eV. An insulator that is grown on a sheet may meet it quite differently, and its screening of the sheet's gap isn't included.", "A stack has a gap if r²SCAN gives it over 0.3 eV at its one k-point. The others are averaged in, and the mean is unsound if they are the majority.", "By our own rule, a cell is partly crystallised if its cations' strongest Bragg peak is over half a perfect crystal's. Glassy ones have 0.15 to 0.4 of it, and some lie between.", "The hybrid's gaps of these glasses can miss those of real films by about 2 eV either way. Silica's is 9.9 eV against a measured 8.9 (Afanas'ev and Stesmans, 2000).", "The quick quench leaves defects in some films, such as molecules of water, or silicon with under four anions."], "against_photoemission": "This very pair wasn't compared. In the check's ZrO₂ on monolayer WS₂, the barrier for holes is 0.57 eV below one group's measured value. This design may miss by another amount.", "this_stack": {"electron_barrier_ev": 1.355, "hole_barrier_ev": 2.656, "r2scan_gap_at_one_k_point_ev": 2.479}, "mean_of_all_stacks": {"electron_barrier_ev": 1.439, "hole_barrier_ev": 2.573, "percent_with_a_gap": 100.0}, "partly_crystallised": false, "strongest_bragg_peak_of_the_cations": 0.247, "closest_pair_across_without_hydrogen": {"atoms": "S–O", "angstrom": 2.88}, "hydrogens_on_no_anion": 0, "quench_ps": 14.7, "structure_from_learned_potential": {"lattice_angstrom": [[10.97, 0.0, 0.0], [-5.485, 9.5, 0.0], [0.0, 0.0, 25.35]], "sites_fractional": [["W", 0.1624, 0.6769, 0.0664], ["S", 0.8286, 0.3435, 0.0046], ["S", 0.8299, 0.3452, 0.1271], ["W", 0.3285, 0.0096, 0.0664], ["S", 0.9961, 0.6768, 0.0044], ["S", 0.996, 0.6781, 0.1278], ["W", 0.1619, 0.1767, 0.0661], ["S", 0.8273, 0.8432, 0.0049], ["S", 0.83, 0.8442, 0.1279], ["W", 0.3282, 0.5097, 0.0666], ["S", 0.995, 0.176, 0.0047], ["S", 0.9962, 0.1772, 0.128], ["W", 0.4949, 0.8433, 0.067], ["S", 0.1627, 0.5104, 0.0047], ["S", 0.1618, 0.5101, 0.1281], ["W", 0.4952, 0.3433, 0.0666], ["S", 0.1624, 0.0101, 0.0043], ["S", 0.1605, 0.0091, 0.1268], ["W", 0.6622, 0.6765, 0.0671], ["S", 0.3291, 0.3434, 0.0047], ["S", 0.328, 0.3431, 0.1276], ["W", 0.8293, 0.0106, 0.0668], ["S", 0.4955, 0.6758, 0.0061], ["S", 0.4954, 0.6769, 0.1285], ["W", 0.6624, 0.178, 0.0667], ["S", 0.3299, 0.8438, 0.0049], ["S", 0.3288, 0.8443, 0.1282], ["W", 0.8296, 0.5111, 0.0662], ["S", 0.4954, 0.1769, 0.005], ["S", 0.4952, 0.1765, 0.1277], ["W", 0.9952, 0.8428, 0.0658], ["S", 0.6616, 0.5103, 0.0052], ["S", 0.6621, 0.5096, 0.1283], ["W", 0.996, 0.3437, 0.0661], ["S", 0.6625, 0.0117, 0.0061], ["S", 0.6624, 0.0112, 0.1284], ["O", 0.6664, 0.5246, 0.4737], ["O", 0.163, 0.5734, 0.7153], ["O", 0.627, 0.116, 0.7314], ["Zr", 0.9943, 0.0885, 0.6831], ["O", 0.1268, 0.1525, 0.6138], ["Zr", 0.6054, 0.8206, 0.8192], ["O", 0.6662, 0.4211, 0.7101], ["O", 0.5531, 0.278, 0.3756], ["O", 0.1987, 0.898, 0.2401], ["Si", 0.5577, 0.0954, 0.7913], ["O", 0.3028, 0.0959, 0.3163], ["O", 0.8803, 0.6388, 0.8199], ["O", 0.8194, 0.8088, 0.4664], ["O", 0.906, 0.3925, 0.6351], ["O", 0.3326, 0.2491, 0.8101], ["O", 0.8076, 0.0657, 0.6793], ["Zr", 0.3295, 0.4594, 0.4083], ["O", 0.2811, 0.7268, 0.5063], ["Zr", 0.7791, 0.6718, 0.5323], ["Zr", 0.3724, 0.4343, 0.792], ["Si", 0.8776, 0.6397, 0.3244], ["Zr", 0.1754, 0.3084, 0.5208], ["Si", 0.4424, 0.7915, 0.4677], ["O", 0.0632, 0.0346, 0.2647], ["Zr", 0.7474, 0.3043, 0.6869], ["O", 0.6154, 0.0082, 0.8247], ["O", 0.3794, 0.4521, 0.489], ["Zr", 0.3126, 0.3136, 0.6533], ["O", 0.5608, 0.7075, 0.6625], ["O", 0.098, 0.9365, 0.8335], ["Zr", 0.7697, 0.9617, 0.4958], ["Zr", 0.9134, 0.9971, 0.3163], ["O", 0.3024, 0.2076, 0.5234], ["O", 0.6192, 0.1601, 0.6264], ["O", 0.4686, 0.7976, 0.7538], ["Si", 0.1343, 0.5934, 0.4817], ["O", 0.1232, 0.3096, 0.6851], ["O", 0.8186, 0.8727, 0.5616], ["O", 0.8552, 0.112, 0.443], ["O", 0.8035, 0.5886, 0.3831], ["O", 0.1985, 0.6848, 0.8098], ["Zr", 0.0988, 0.0453, 0.4417], ["O", 0.9446, 0.1792, 0.3402], ["O", 0.7407, 0.4517, 0.5581], ["Si", 0.007, 0.7843, 0.6839], ["O", 0.0563, 0.6944, 0.6481], ["O", 0.9711, 0.948, 0.3823], ["O", 0.4522, 0.2839, 0.611], ["O", 0.7811, 0.2398, 0.2429], ["O", 0.1307, 0.8551, 0.7296], ["O", 0.5318, 0.7953, 0.5214], ["Zr", 0.7483, 0.4517, 0.7936], ["O", 0.159, 0.4602, 0.3654], ["Zr", 0.0429, 0.9686, 0.5691], ["O", 0.5345, 0.5902, 0.3876], ["O", 0.1356, 0.448, 0.4709], ["O", 0.6135, 0.8521, 0.4348], ["O", 0.5502, 0.2519, 0.485], ["Zr", 0.3697, 0.0589, 0.4823], ["O", 0.3081, 0.4516, 0.5987], ["O", 0.5687, 0.8434, 0.9059], ["O", 0.3006, 0.1433, 0.6966], ["O", 0.7822, 0.8467, 0.8491], ["O", 0.6977, 0.8763, 0.3374], ["O", 0.8324, 0.3567, 0.3677], ["O", 0.3591, 0.7886, 0.3269], ["Zr", 0.1617, 0.757, 0.5773], ["O", 0.5865, 0.5847, 0.5695], ["Zr", 0.1841, 0.6519, 0.3613], ["O", 0.8985, 0.4171, 0.8469], ["O", 0.4044, 0.9179, 0.6778], ["O", 0.8597, 0.6956, 0.7169], ["Zr", 0.6411, 0.6137, 0.7134], ["O", 0.3515, 0.3401, 0.3533], ["Zr", 0.0692, 0.4903, 0.7911], ["Zr", 0.4684, 0.6761, 0.5902], ["O", 0.0275, 0.0295, 0.7523], ["Zr", 0.5043, 0.3797, 0.5307], ["O", 0.4413, 0.0073, 0.5589], ["Zr", 0.9645, 0.2923, 0.4039], ["Zr", 0.7231, 0.7379, 0.3912], ["O", 0.0337, 0.5678, 0.5333], ["O", 0.4366, 0.6173, 0.842], ["Zr", 0.2266, 0.0567, 0.7794], ["Zr", 0.9107, 0.8277, 0.8008], ["O", 0.1501, 0.2523, 0.4353], ["Zr", 0.391, 0.0761, 0.6414], ["O", 0.7932, 0.5101, 0.2806], ["Zr", 0.5381, 0.9029, 0.3642], ["O", 0.4458, 0.9367, 0.4451], ["O", 0.2129, 0.9517, 0.6048], ["O", 0.4167, 0.4583, 0.7127], ["O", 0.6037, 0.0796, 0.3309], ["O", 0.0413, 0.3428, 0.5683], ["O", 0.3572, 0.6732, 0.421], ["Zr", 0.696, 0.2732, 0.3049], ["Si", 0.217, 0.0474, 0.2603], ["O", 0.8344, 0.7575, 0.3131], ["O", 0.7084, 0.8156, 0.7481], ["Si", 0.4259, 0.2548, 0.3335], ["O", 0.6103, 0.2502, 0.8154], ["Zr", 0.8546, 0.3595, 0.5479], ["Zr", 0.1187, 0.4626, 0.6401], ["O", 0.9797, 0.9008, 0.653], ["O", 0.3851, 0.0016, 0.7835], ["O", 0.014, 0.0881, 0.5124], ["O", 0.9708, 0.7515, 0.5625], ["O", 0.7295, 0.1152, 0.5416], ["O", 0.8786, 0.4022, 0.7471], ["O", 0.3125, 0.1679, 0.2169], ["Zr", 0.2771, 0.7803, 0.7402], ["Zr", 0.6043, 0.9122, 0.6926], ["O", 0.6037, 0.5432, 0.7884], ["Zr", 0.7082, 0.3943, 0.4277], ["O", 0.0893, 0.6463, 0.4304], ["O", 0.5313, 0.3063, 0.2813], ["O", 0.2684, 0.6595, 0.6097], ["O", 0.5797, 0.9044, 0.6105], ["O", 0.2866, 0.0879, 0.4196], ["O", 0.0384, 0.6759, 0.3207], ["O", 0.8468, 0.3549, 0.4684], ["O", 0.1781, 0.399, 0.8041], ["Si", 0.5952, 0.0425, 0.5806], ["O", 0.1536, 0.9389, 0.5022], ["H", 0.7036, 0.4995, 0.2695], ["H", 0.837, 0.2957, 0.2138], ["H", 0.4066, 0.2317, 0.2314], ["H", 0.1514, 0.8196, 0.2641], ["H", 0.604, 0.9414, 0.9146], ["H", 0.8518, 0.3192, 0.8568], ["H", 0.3561, 0.6254, 0.8527], ["H", 0.6226, 0.8141, 0.9272]]}, "structure_after_r2scan": {"lattice_angstrom": [[10.97, 0.0, 0.0], [-5.485, 9.5, 0.0], [0.0, 0.0, 25.35]], "sites_fractional": [["W", 0.166, 0.6842, 0.0614], ["S", 0.8327, 0.3508, 0.9991], ["S", 0.8337, 0.3519, 0.1223], ["W", 0.3323, 0.0174, 0.0617], ["S", 0.9999, 0.684, 0.9989], ["S", 0.9993, 0.6846, 0.1231], ["W", 0.1659, 0.1836, 0.0612], ["S", 0.8321, 0.8507, 0.999], ["S", 0.8337, 0.8512, 0.1232], ["W", 0.3318, 0.5163, 0.0615], ["S", 0.9993, 0.1837, 0.9991], ["S", 0.9997, 0.1842, 0.1232], ["W", 0.499, 0.851, 0.0619], ["S", 0.1664, 0.5177, 0.9992], ["S", 0.1654, 0.517, 0.1232], ["W", 0.4992, 0.3507, 0.0614], ["S", 0.1665, 0.0175, 0.999], ["S", 0.1639, 0.0158, 0.1225], ["W", 0.6671, 0.6842, 0.0616], ["S", 0.3326, 0.3504, 0.9993], ["S", 0.3321, 0.3503, 0.1232], ["W", 0.8332, 0.0175, 0.0612], ["S", 0.4994, 0.6829, 0.0008], ["S", 0.4993, 0.6836, 0.1235], ["W", 0.6659, 0.1847, 0.0613], ["S", 0.3323, 0.851, 0.9999], ["S", 0.3322, 0.8507, 0.1238], ["W", 0.8332, 0.5181, 0.0609], ["S", 0.4989, 0.184, 0.9995], ["S", 0.4998, 0.1843, 0.1233], ["W", 0.9991, 0.8504, 0.0606], ["S", 0.6658, 0.5175, 0.9993], ["S", 0.6667, 0.5172, 0.1233], ["W", 0.9998, 0.3506, 0.0609], ["S", 0.6661, 0.0183, 1.0], ["S", 0.6666, 0.0181, 0.1234], ["O", 0.6692, 0.5224, 0.4759], ["O", 0.1634, 0.5695, 0.716], ["O", 0.6218, 0.1223, 0.7298], ["Zr", 0.9939, 0.0879, 0.6851], ["O", 0.1276, 0.1514, 0.6157], ["Zr", 0.6035, 0.824, 0.8211], ["O", 0.6657, 0.4258, 0.7102], ["O", 0.5535, 0.2758, 0.3776], ["O", 0.1979, 0.8928, 0.2424], ["Si", 0.5592, 0.0995, 0.7909], ["O", 0.3059, 0.0941, 0.3172], ["O", 0.8771, 0.6404, 0.8224], ["O", 0.822, 0.8066, 0.4681], ["O", 0.908, 0.392, 0.6361], ["O", 0.3319, 0.2468, 0.8119], ["O", 0.8066, 0.0644, 0.6823], ["Zr", 0.3303, 0.4564, 0.4102], ["O", 0.2824, 0.7263, 0.5075], ["Zr", 0.7808, 0.6689, 0.5346], ["Zr", 0.3742, 0.433, 0.7945], ["Si", 0.8777, 0.6375, 0.3259], ["Zr", 0.1759, 0.3045, 0.522], ["Si", 0.4437, 0.7896, 0.469], ["O", 0.0661, 0.0327, 0.2672], ["Zr", 0.7463, 0.3091, 0.6866], ["O", 0.6282, 0.0179, 0.8213], ["O", 0.3807, 0.4481, 0.4908], ["Zr", 0.3126, 0.312, 0.6555], ["O", 0.559, 0.7059, 0.6643], ["O", 0.0969, 0.9355, 0.8355], ["Zr", 0.7713, 0.9589, 0.4977], ["Zr", 0.9125, 0.9921, 0.3168], ["O", 0.3028, 0.2043, 0.5253], ["O", 0.6209, 0.1602, 0.6259], ["O", 0.4668, 0.7966, 0.7556], ["Si", 0.1358, 0.5903, 0.4835], ["O", 0.1226, 0.3075, 0.6867], ["O", 0.82, 0.8692, 0.5636], ["O", 0.8557, 0.1089, 0.445], ["O", 0.8047, 0.5871, 0.3849], ["O", 0.1923, 0.6832, 0.8089], ["Zr", 0.0974, 0.0405, 0.4434], ["O", 0.9408, 0.1738, 0.3416], ["O", 0.7425, 0.4502, 0.5614], ["Si", 0.0085, 0.7843, 0.6858], ["O", 0.0618, 0.697, 0.6501], ["O", 0.9704, 0.9464, 0.3838], ["O", 0.4521, 0.2824, 0.6129], ["O", 0.7884, 0.2449, 0.2441], ["O", 0.1325, 0.8558, 0.7313], ["O", 0.5326, 0.7932, 0.5228], ["Zr", 0.7492, 0.4536, 0.7951], ["O", 0.159, 0.4562, 0.3675], ["Zr", 0.0451, 0.9675, 0.5716], ["O", 0.5351, 0.5872, 0.3901], ["O", 0.1388, 0.446, 0.4731], ["O", 0.6151, 0.8496, 0.4363], ["O", 0.5513, 0.2495, 0.487], ["Zr", 0.371, 0.0563, 0.4836], ["O", 0.3084, 0.45, 0.6008], ["O", 0.5108, 0.836, 0.8988], ["O", 0.3028, 0.1435, 0.6987], ["O", 0.7797, 0.85, 0.851], ["O", 0.6974, 0.8721, 0.3391], ["O", 0.8326, 0.3539, 0.3693], ["O", 0.3595, 0.7852, 0.3292], ["Zr", 0.166, 0.7599, 0.578], ["O", 0.5869, 0.5825, 0.5711], ["Zr", 0.1837, 0.6476, 0.3624], ["O", 0.8988, 0.4178, 0.8473], ["O", 0.4057, 0.9147, 0.6782], ["O", 0.861, 0.697, 0.719], ["Zr", 0.6405, 0.6134, 0.7148], ["O", 0.3521, 0.3365, 0.3553], ["Zr", 0.0682, 0.487, 0.7918], ["Zr", 0.4689, 0.6744, 0.5917], ["O", 0.028, 0.0286, 0.754], ["Zr", 0.5057, 0.3771, 0.5328], ["O", 0.4394, 0.0008, 0.5603], ["Zr", 0.9637, 0.2875, 0.4045], ["Zr", 0.7237, 0.7355, 0.3931], ["O", 0.0362, 0.5659, 0.5354], ["O", 0.4394, 0.6166, 0.8445], ["Zr", 0.2274, 0.0549, 0.7816], ["Zr", 0.9089, 0.8293, 0.8034], ["O", 0.1509, 0.2482, 0.4372], ["Zr", 0.3934, 0.0759, 0.6439], ["O", 0.7931, 0.5079, 0.2827], ["Zr", 0.5393, 0.9013, 0.3655], ["O", 0.4479, 0.935, 0.4463], ["O", 0.2156, 0.9528, 0.6077], ["O", 0.4154, 0.4569, 0.715], ["O", 0.6053, 0.0785, 0.3327], ["O", 0.0412, 0.3388, 0.5692], ["O", 0.3576, 0.67, 0.423], ["Zr", 0.6978, 0.271, 0.3053], ["Si", 0.2189, 0.0436, 0.2614], ["O", 0.8352, 0.7558, 0.3146], ["O", 0.706, 0.8146, 0.7496], ["Si", 0.4277, 0.2527, 0.3349], ["O", 0.6092, 0.2527, 0.8163], ["Zr", 0.8557, 0.3567, 0.5496], ["Zr", 0.1197, 0.4608, 0.6406], ["O", 0.9811, 0.9007, 0.6549], ["O", 0.3865, 0.0014, 0.785], ["O", 0.015, 0.0844, 0.5143], ["O", 0.9737, 0.75, 0.5647], ["O", 0.7294, 0.1117, 0.5422], ["O", 0.877, 0.4044, 0.7472], ["O", 0.3116, 0.1608, 0.2167], ["Zr", 0.2751, 0.7759, 0.7399], ["Zr", 0.6048, 0.9102, 0.694], ["O", 0.6036, 0.5429, 0.7897], ["Zr", 0.71, 0.3923, 0.4289], ["O", 0.0893, 0.6412, 0.4319], ["O", 0.5341, 0.3056, 0.2831], ["O", 0.2699, 0.6586, 0.6107], ["O", 0.5835, 0.9036, 0.6117], ["O", 0.2842, 0.0803, 0.4211], ["O", 0.0388, 0.6741, 0.3223], ["O", 0.8479, 0.3538, 0.4704], ["O", 0.1806, 0.4, 0.8054], ["Si", 0.5954, 0.0397, 0.5814], ["O", 0.1572, 0.9364, 0.5054], ["H", 0.7026, 0.4948, 0.2713], ["H", 0.8335, 0.2883, 0.2114], ["H", 0.4057, 0.2271, 0.2299], ["H", 0.1454, 0.8135, 0.2657], ["H", 0.5546, 0.9309, 0.9124], ["H", 0.8527, 0.3234, 0.8612], ["H", 0.3612, 0.6248, 0.858], ["H", 0.5101, 0.7779, 0.9281]]}, "definitions": "The barrier for holes is the channel's valence edge less the insulator's, and that for electrons is the insulator's conduction edge less the channel's. By our own rule, the glass's valence edge passes over one filled level for every 20 anions, which in oxides usually puts it 0.2 to 0.7 eV under the highest, and with nitrogen can put it further. Its conduction edge passes over up to as many empty levels that are spread over fewer than ten atoms.", "run_times": ["r²SCAN and HSE06 on the channel in our DFT code, 2 runs (3 to 12 atoms): 22 to 28 s each on 16 vCPUs (AMD EPYC, Intel Xeon).", "melt, quench and vibrations of the glass with PET-MAD, 6 runs (105 atoms): 1,976 to 2,163 s each on 4 vCPUs (AMD EPYC).", "r²SCAN relaxation of the glass in our DFT code, 6 runs (105 atoms): 172 to 545 s each on 16 vCPUs (AMD EPYC, Intel Xeon).", "levels of the glass in our DFT code, once with HSE06 and twice with dielectric-dependent PBE0, 6 runs (105 atoms): 219 to 463 s each on 16 vCPUs (AMD EPYC, Intel Xeon).", "melt and quench of the film with PET-MAD, 16 runs (132 atoms): 818 to 2,270 s each on 4 vCPUs (AMD EPYC, Intel Xeon).", "relaxation of the sheet on the film with PET-MAD and D3, 16 runs (168 atoms): 542 to 811 s each on 4 vCPUs (AMD EPYC).", "r²SCAN+rVV10 relaxation of the stack in our DFT code, 16 runs (168 atoms): 67 to 172 s each on 16 vCPUs (AMD EPYC, Intel Xeon)."]}